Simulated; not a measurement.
{"property": "formation energy and charge levels of a defect in a 2D semiconductor or insulator", "host": "monolayer MoTe₂ (2H)", "formula": "MoTe2", "defect": "Ag on a site of Mo", "symbol": "Ag_Mo", "series": ["Atoms on a site of Mo, in monolayer MoTe₂, with what is put in changing", "Monolayers with Ag on the site of a cation, with the host changing"], "method": "Plane-wave PAW DFT in our DFT code, on a free-standing monolayer that repeats only in its plane, with no symmetry and no vibrations. r²SCAN+rVV10 made 126 rough relaxations in a cell of 36 sites at one k-point, from different sites, remade bonds, random moves and net spins, and from the lowest neutral shapes among 120 relaxations in the learned potential PET-MAD and in another. r²SCAN+rVV10 relaxed the lowest few at each charge in the main cell of 108 sites at Γ, and HSE06, which has no dispersion here, relaxed the lowest few of those, and each charge's shape at the next. r²SCAN+rVV10 also tried HSE06's lowest. rev-vdW-DF2 relaxed only r²SCAN+rVV10's lowest, or failing that HSE06's. Each of these three functionals has its own lattice, which is held. Forces were brought under 0.025 eV/Å. The charges from −2 to +2 were tried. The screened hybrid is a single point on HSE06's structure. It is r²SCAN with a share of exact exchange that follows the sheet's calculated screening, from 5% at short range to 100% at long range. Spin–orbit coupling is only in the values that name it, which are single points with any moment along the normal. Each listed charge's lowest state in the main cell was tested by our DFT code's search for lower electronic states. A charged cell is corrected to a lone defect by our own form of the dielectric-slab correction (after Komsa and others, Phys. Rev. X 4, 031044), with r²SCAN+rVV10's static polarisabilities and the far atoms' potentials.", "lab_check_and_known_error": "This kind missed its lab check for levels, sites and ionisation energies, and passed it for the type of doping. The levels were measured by tunnelling in Mo and W dichalcogenides on substrates, while these sheets are free, and are themselves uncertain by 0.1 to 0.35 eV. With spin–orbit shifts added, HSE06's one-electron levels missed 21 measured depths by 0.30 eV on average (14% of the gap, against a mark of 10%), mostly by being shallower, and ordered 87% of clearly different pairs rightly. Its charge transition levels missed 12 by 0.29 eV (15%), the screened hybrid's by 0.27 (14%), and both ordered only 55% rightly. HSE06 had the measured type of doping in 24 of 26 cases, and the site, shape or spin in 10 of 14, some of them measured on thicker crystals, and two hosts' ionisation energies missed by 3% on average. Before doubtful measurements were set aside those were 25 of 29, 10 of 15 and, for three hosts, 6%. No formation energy was checked against a measurement. In r²SCAN+rVV10, and mostly in Mo and W dichalcogenides, a cell about twice as large moved formation energies and levels by 0.02 eV on average (under 1% of the mean energy or gap), though a shallow carrier's can move by 0.2. In that functional VASP repeated 49 formation energies to 0.02 eV on average (0.7% of their mean size), and 99 levels to under 0.01 eV (0.3% of the gap). In 59 cases from across this kind, a search with three times the starts found an HSE06 state that was over 0.1 eV lower (4% of a typical gap) at 10 of 195 charges, by up to 0.85 eV, though at none in a Mo or W dichalcogenide.", "definitions": "A defect counts as named while its guests stay near their sites and no other atom leaves its own by most of a bond. Other defects of the same atoms, such as swaps, weren't searched in full. Charge transition levels are thermodynamic, between the lowest shapes and spins found at each charge, and include the weakly screened energy of charging a sheet in vacuum. Of the band gaps, only the screened hybrid's and G₀W₀'s have that energy too, so a level just beyond another method's edge (a negative depth) can be inside a free sheet's gap. The screened hybrid's depths can be a few tenths of an eV too large, as its gap is mostly wider than G₀W₀'s and lacks spin–orbit coupling. A substrate or a dielectric would narrow the gap, and make donors and acceptors shallower. A carrier spreads over the cell if its mean weight on the outer half of the atoms is over 60% of that on all. A charge that is only such a carrier isn't counted, and a method that doesn't hold a charge has no value for its levels. A defect that is positive at mid-gap acts as a donor, and one that is negative as an acceptor, while a neutral one may still be a deep trap. There two charges are given where a level lies within 0.1 eV, and a neutral defect's spread carrier counts as given up. The screening length is 2π times the in-plane polarisability. One-electron levels are Kohn–Sham eigenvalues above that method's valence band, aligned by the far atoms with no charge correction. They're among the ten bands on either side of the last filled one, less those that spread over the cell. Without spin or spin–orbit coupling each holds two electrons. HSE06's solid reservoirs have r²SCAN+rVV10's cells, which are scaled to its own minimum unless they hold layers, chains or molecules. In a limit that is rich in one of the host's elements, the monolayer sets the other's, and no further compound is considered. A method in which the monolayer is unstable against its elements has no such limits. Heights count from the bent sheet, and nearest atoms are in Å from the defect's middle, with z along the normal. Moments are Hirshfeld's. A small v is a vacancy.", "notes": ["Ag_Mo(+1) has another spin within 0.05 eV in HSE06, so its spin is undecided.", "Ag_Mo(0) has another spin within 0.05 eV in HSE06, so its spin is undecided.", "Ag_Mo(-1) has another spin within 0.05 eV in HSE06, so its spin is undecided.", "Ag_Mo(-1) has opposed moments in HSE06, which favours them, so it may be a broken-symmetry stand-in for the true spin state. Its largest moment is 0.8 μB there, and 0.7 in r²SCAN+rVV10.", "Ag_Mo(-2) is counted, in r²SCAN+rVV10 and the runs that start from it, with a net spin of 1 μB and another shape. There: One Ag lies 0.28 Å along the normal and 0.66 Å sideways from a site of Mo, with 5 Te at 2.64, 2.67 (×2), 2.69 and 2.94 Å and 2 Mo at 3.15 and 3.17 Å. From it, that site's other neighbours are 1 Te at 3.75 Å.", "Ag_Mo(-2) has another spin within 0.05 eV in HSE06, so its spin is undecided.", "Ag_Mo(-2) has opposed moments in HSE06, which favours them, so it may be a broken-symmetry stand-in for the true spin state. Its largest moment is 0.8 μB there, and 0.7 in r²SCAN+rVV10.", "In HSE06 the level to the charge +2 lies well inside the valence band, and isn't listed.", "In the screened hybrid the charge -2 isn't listed as stable, since it's the lowest only at Fermi levels where the perfect sheet itself traps carriers, or within 0.05 eV of those."], "host_values": {"lattice_constants_Å": {"HSE06": [3.512], "r²SCAN+rVV10": [3.54], "rev-vdW-DF2": [3.538]}, "bonds_in_HSE06_Å": {"Mo–Te": [2.7]}, "band_gap_eV": {"HSE06": 1.57, "screened hybrid": 1.9, "r²SCAN+rVV10": 1.17, "rev-vdW-DF2": 1.11, "r²SCAN+rVV10 with spin–orbit coupling": 1.04, "G₀W₀ from r²SCAN, on HSE06's structure": 1.67}, "valence_band_from_the_vacuum_eV": {"HSE06": -5.22, "screened hybrid": -5.4, "r²SCAN+rVV10": -5.08, "rev-vdW-DF2": -5.08, "r²SCAN+rVV10 with spin–orbit coupling": -4.95}, "static_screening_length_in_r²SCAN+rVV10_Å": 67.6, "carriers_trapped_by_the_perfect_sheet": {"about": "In the same cells and methods, the sheet with no defect was searched for a pair of holes or of electrons that traps itself, from joined atoms and broken bonds, and in HSE06 for a single carrier, from a few distortions. A positive depth means that they are lower trapped than in the band, and a negative one that the state is metastable. No barrier to trapping was calculated, and none of this was checked against a measurement.", "states": [{"carriers": "an electron", "structure_in_HSE06": "No bond is made or broken. The largest moment is 0.78 μB, on Mo.", "transition": "(0/-1)", "below_the_conduction_band_eV": {"HSE06": -0.06, "screened hybrid": 0.02}}, {"carriers": "two electrons", "structure_in_HSE06": "No bond is made or broken. The largest moment is 0.80 μB, on Mo.", "transition": "(0/-2)", "below_the_conduction_band_eV": {"HSE06": -0.33, "screened hybrid": -0.24}}]}, "formation_energy_eV_per_formula_unit": {"HSE06": -1.0, "r²SCAN+rVV10": -0.66, "rev-vdW-DF2": -0.53}}, "formation_energy_when_neutral_eV": {"from fcc Ag and bcc Mo": {"HSE06": 3.95, "r²SCAN+rVV10": 3.7, "rev-vdW-DF2": 3.79}, "on the two limits": "They are lower bounds, since a guest's own compounds with the host's elements may form first, which can raise them by several eV.", "Mo-rich, with Ag from fcc Ag": {"HSE06": 3.95, "r²SCAN+rVV10": 3.7, "rev-vdW-DF2": 3.79}, "Te-rich, with Ag from fcc Ag": {"HSE06": 2.95, "r²SCAN+rVV10": 3.04, "rev-vdW-DF2": 3.26}}, "charge_with_the_Fermi_level_at_mid_gap": {"HSE06": "0", "screened hybrid": "0", "r²SCAN+rVV10": "0", "rev-vdW-DF2": "0"}, "charges_stable_within_the_gap": {"HSE06": [1, 0, -1], "screened hybrid": [1, 0, -1]}, "charge_transition_levels": [{"transition": "(+1/0)", "from_the_vacuum_eV": {"HSE06": -4.95, "screened hybrid": -4.95, "r²SCAN+rVV10": -4.95, "rev-vdW-DF2": -4.9, "r²SCAN+rVV10 with spin–orbit coupling": -4.92}, "above_the_valence_band_eV": {"HSE06": 0.27, "screened hybrid": 0.45, "r²SCAN+rVV10": 0.13, "rev-vdW-DF2": 0.18, "r²SCAN+rVV10 with spin–orbit coupling": 0.02}, "below_the_conduction_band_eV": {"HSE06": 1.3, "screened hybrid": 1.45, "r²SCAN+rVV10": 1.05, "rev-vdW-DF2": 0.93, "r²SCAN+rVV10 with spin–orbit coupling": 1.01}}, {"transition": "(0/-1)", "from_the_vacuum_eV": {"HSE06": -4.27, "screened hybrid": -4.17, "r²SCAN+rVV10": -4.22, "rev-vdW-DF2": -4.3, "r²SCAN+rVV10 with spin–orbit coupling": -4.2}, "above_the_valence_band_eV": {"HSE06": 0.94, "screened hybrid": 1.23, "r²SCAN+rVV10": 0.85, "rev-vdW-DF2": 0.78, "r²SCAN+rVV10 with spin–orbit coupling": 0.74}, "below_the_conduction_band_eV": {"HSE06": 0.63, "screened hybrid": 0.67, "r²SCAN+rVV10": 0.32, "rev-vdW-DF2": 0.33, "r²SCAN+rVV10 with spin–orbit coupling": 0.29}}, {"transition": "(-1/-2)", "from_the_vacuum_eV": {"HSE06": -3.55, "screened hybrid": -3.53, "r²SCAN+rVV10": -3.59, "rev-vdW-DF2": -3.77, "r²SCAN+rVV10 with spin–orbit coupling": -3.57}, "above_the_valence_band_eV": {"HSE06": 1.66, "screened hybrid": 1.86, "r²SCAN+rVV10": 1.49, "rev-vdW-DF2": 1.31, "r²SCAN+rVV10 with spin–orbit coupling": 1.37}, "below_the_conduction_band_eV": {"HSE06": -0.09, "screened hybrid": 0.04, "r²SCAN+rVV10": -0.32, "rev-vdW-DF2": -0.2, "r²SCAN+rVV10 with spin–orbit coupling": -0.34}, "notes_on_the_results": {"caution": ["In HSE06 and the screened hybrid the perfect sheet's own level for trapped electrons is deeper than this one or within 0.2 eV of it, so in this step the defect holds them little better, if at all. At the charge -2, r²SCAN+rVV10 has another shape or spin than HSE06, and rev-vdW-DF2 starts from that."]}}], "agreement_of_the_methods": "HSE06, r²SCAN+rVV10 and rev-vdW-DF2 agree on the sign of the formation energy from the elements, and span 0.25 eV, or 6% of the largest. HSE06, screened hybrid, r²SCAN+rVV10 and rev-vdW-DF2 agree on its charge at mid-gap. From the vacuum, the 4 functionals' (+1/0) levels span 0.05 eV, or 3% of HSE06's gap. From the vacuum, the 4 functionals' (0/-1) levels span 0.13 eV, or 8% of HSE06's gap. From the vacuum, the 4 functionals' (-1/-2) levels span 0.24 eV, or 15% of HSE06's gap.", "states": [{"charge": 1, "method": "HSE06", "net_spin_μB": 4, "structure": "One Ag lies 0.43 Å sideways from a site of Mo, with 6 Te at 2.69 (×4) and 3.07 (×2) Å and 2 Mo at 3.30 Å.", "largest_moments_μB": ["Mo 0.57", "Mo 0.57", "Mo 0.51", "Mo 0.50", "Mo 0.44", "Mo 0.44", "Te 0.38"], "Bader_charges_e": ["Ag +0.01"], "one_electron_levels_in_the_gap_eV": {"HSE06": ["0.05 (×2): up, filled, 55% on Te, 42% on Mo", "0.78: up, empty, 73% on Te, 15% on Mo, 12% on Ag", "0.98: up, empty, 73% on Mo, 26% on Te", "1.46 (×2): up, empty, 58% on Mo, 40% on Te", "0.91: down, empty, 74% on Te, 15% on Mo, 12% on Ag", "1.03 (×2): down, empty, 56% on Te, 40% on Mo", "1.07: down, empty, 69% on Mo, 30% on Te", "1.17: down, empty, 70% on Mo, 28% on Te"], "r²SCAN+rVV10 with spin–orbit coupling": ["0.03: filled", "0.37: empty", "0.48: empty", "0.54 (×2): empty", "0.55: empty", "0.63 (×2): empty", "1.03: empty"]}, "charge_correction_eV": 0.65, "nearest_atoms": ["Ag 0.00 0.00 0.00", "Te 1.52 -1.33 -1.77", "Te -0.39 1.98 -1.77", "Te 1.52 -1.33 1.77", "Te -0.39 1.98 1.77", "Te -2.23 -1.29 1.68", "Te -2.23 -1.29 -1.68", "Mo 3.29 -0.25 0.00", "Mo 1.43 2.98 0.00", "Mo -2.19 2.99 0.00", "Mo 1.50 -3.40 0.00", "Mo -4.08 -0.25 0.00", "Mo -2.25 -3.42 0.00", "Te 3.15 1.82 -1.77", "Te 3.15 1.82 1.77"], "next_states_found": [{"higher_by_eV": {"HSE06": 0.04}, "net_spin_μB": 2, "structure": "One Ag lies 0.46 Å sideways from a site of Mo, with 6 Te at 2.68 (×4), 3.08 and 3.10 Å and 2 Mo at 3.28 Å. Its moments are opposed (a broken-symmetry state), so this isn't a true gap between multiplets."}]}, {"charge": 0, "method": "HSE06", "net_spin_μB": 5, "structure": "One Ag lies on a site of Mo, with 6 Te at 2.82 Å.", "largest_moments_μB": ["Mo 0.50", "Mo 0.50", "Mo 0.50", "Mo 0.50", "Mo 0.49", "Mo 0.49", "Te 0.29"], "Bader_charges_e": ["Ag +0.09"], "one_electron_levels_in_the_gap_eV": {"HSE06": ["0.10 (×2): up, filled, 66% on Mo, 32% on Te", "0.28 (×2): up, filled, 76% on Te, 15% on Mo, 9% on Ag", "1.17: up, empty, 75% on Mo, 25% on Te", "1.55 (×2): up, empty, 59% on Mo, 40% on Te", "1.21 (×4): down, empty, 54% on Te, 40% on Mo, 6% on Ag", "1.27: down, empty, 72% on Mo, 24% on Te"], "r²SCAN+rVV10 with spin–orbit coupling": ["0.00: filled", "0.08: filled", "0.20 (×2): filled", "0.71 (×4): empty", "0.77 (×2): empty"]}, "nearest_atoms": ["Ag 0.00 0.00 0.00", "Te -1.90 -1.09 1.79", "Te -1.90 -1.09 -1.79", "Te 1.88 -1.10 1.80", "Te 1.88 -1.10 -1.80", "Te -0.01 2.18 1.80", "Te -0.01 2.18 -1.80", "Mo 3.64 -0.04 0.00", "Mo 1.79 3.17 0.00", "Mo 1.85 -3.15 0.00", "Mo -1.86 -3.15 0.00", "Mo -1.80 3.18 0.00", "Mo -3.66 -0.04 0.00"], "next_states_found": [{"higher_by_eV": {"HSE06": 0.02}, "net_spin_μB": 1, "structure": "One Ag lies 0.56 Å sideways from a site of Mo, with 6 Te at 2.67 (×4), 3.11 and 3.16 Å and 2 Mo at 3.21 Å. Its moments are opposed (a broken-symmetry state), so this isn't a true gap between multiplets."}, {"higher_by_eV": {"HSE06": 0.08}, "net_spin_μB": 1, "structure": "One Ag lies 0.48 Å sideways from a site of Mo, with 6 Te at 2.67 (×4) and 3.10 (×2) Å and 2 Mo at 3.30 Å. Its moments are opposed (a broken-symmetry state), so this isn't a true gap between multiplets."}]}, {"charge": -1, "method": "HSE06", "net_spin_μB": 4, "structure": "One Ag lies 0.45 Å sideways from a site of Mo, with 6 Te at 2.75 (×4) and 3.01 (×2) Å and 2 Mo at 3.22 and 3.24 Å.", "largest_moments_μB": ["Mo 0.81", "Mo -0.77", "Mo 0.77", "Mo 0.74", "Mo 0.52", "Te 0.31", "Te 0.31"], "Bader_charges_e": ["Ag +0.06"], "one_electron_levels_in_the_gap_eV": {"HSE06": ["0.03: up, filled, 71% on Mo, 28% on Te", "0.12: up, filled, 68% on Mo, 29% on Te", "0.21: up, filled, 68% on Mo, 31% on Te", "0.30: up, filled, 81% on Te, 13% on Mo, 6% on Ag", "0.43: up, filled, 74% on Te, 16% on Mo, 10% on Ag", "1.25: up, empty, 57% on Mo, 41% on Te", "0.26: down, filled, 63% on Mo, 35% on Te", "1.20 (×2): down, empty, 54% on Te, 38% on Mo, 8% on Ag", "1.24: down, empty, 80% on Te, 13% on Mo, 7% on Ag", "1.43: down, empty, 67% on Mo, 31% on Te"], "r²SCAN+rVV10 with spin–orbit coupling": ["0.01: filled", "0.12: filled", "0.22 (×2): filled", "0.28: filled", "0.33: filled", "0.75 (×2): empty", "0.82: empty", "0.86: empty", "0.91: empty"]}, "charge_correction_eV": 0.65, "nearest_atoms": ["Ag 0.00 0.00 0.00", "Te 0.01 2.50 -1.68", "Te 0.01 2.50 1.68", "Te -1.97 -0.62 -1.82", "Te -1.97 -0.62 1.82", "Te 1.98 -0.61 1.82", "Te 1.98 -0.61 -1.82", "Mo 1.87 -2.62 0.00", "Mo -1.86 -2.65 0.00", "Mo 1.82 3.66 0.00", "Mo -1.76 3.71 0.00", "Mo 3.77 0.38 0.00", "Mo -3.75 0.33 0.00", "Te 0.01 -3.56 -1.76", "Te 0.01 -3.56 1.75"], "next_states_found": [{"higher_by_eV": {"HSE06": 0.02}, "net_spin_μB": 2, "structure": "One Ag lies 0.54 Å sideways from a site of Mo, with 6 Te at 2.74 (×4), 3.07 and 3.09 Å and 2 Mo at 3.15 and 3.17 Å. Its moments are opposed (a broken-symmetry state), so this isn't a true gap between multiplets."}, {"higher_by_eV": {"HSE06": 0.08}, "net_spin_μB": 6, "structure": "One Ag lies on a site of Mo, with 6 Te at 2.83 Å."}]}, {"charge": -2, "method": "HSE06", "net_spin_μB": 3, "structure": "One Ag lies 0.31 Å sideways from a site of Mo, with 6 Te at 2.76 (×4) and 2.93 (×2) Å and 2 Mo at 3.37 and 3.41 Å.", "largest_moments_μB": ["Mo 0.82", "Mo -0.75", "Mo 0.75", "Mo -0.72", "Mo 0.61", "Te 0.33", "Te 0.33"], "Bader_charges_e": ["Ag +0.09"], "one_electron_levels_in_the_gap_eV": {"HSE06": ["0.15: up, filled, 69% on Mo, 29% on Te", "0.27: up, filled, 66% on Mo, 32% on Te", "0.43: up, filled, 79% on Te, 13% on Mo, 7% on Ag", "0.51: up, filled, 74% on Te, 15% on Mo, 10% on Ag", "0.58: up, filled, 57% on Mo, 39% on Te", "0.34: down, filled, 62% on Mo, 36% on Te", "0.40: down, filled, 66% on Mo, 31% on Te", "1.31: down, empty, 59% on Mo, 38% on Te", "1.36: down, empty, 73% on Te, 16% on Mo, 11% on Ag", "1.39: down, empty, 79% on Te, 14% on Mo, 7% on Ag"], "r²SCAN+rVV10 with spin–orbit coupling": ["0.15: filled", "0.28 (×2): filled", "0.33: filled", "0.38: filled", "0.43: filled", "0.47: filled", "0.76 (×2): empty", "0.84: empty"]}, "charge_correction_eV": 2.61, "nearest_atoms": ["Ag 0.00 0.00 0.00", "Te 0.05 2.39 1.70", "Te 0.05 2.39 -1.70", "Te -1.91 -0.79 1.84", "Te -1.91 -0.79 -1.83", "Te 1.99 -0.76 1.78", "Te 1.99 -0.76 -1.78", "Mo -1.83 -2.83 0.00", "Mo 1.93 -2.81 0.00", "Mo -3.69 0.20 0.00", "Mo 1.87 3.54 0.00", "Mo -1.74 3.56 0.00", "Mo 3.80 0.23 0.00", "Te 0.06 -3.71 1.75", "Te 0.06 -3.71 -1.75"], "next_states_found": [{"higher_by_eV": {"HSE06": 0.04}, "net_spin_μB": 1, "structure": "One Ag lies 0.25 Å along the normal and 0.61 Å sideways from a site of Mo, with 5 Te at 2.65 (×3), 2.68 and 2.95 Å and 2 Mo at 3.19 and 3.22 Å. From it, that site's other neighbours are 1 Te at 3.67 Å. Its moments are opposed (a broken-symmetry state), so this isn't a true gap between multiplets."}, {"higher_by_eV": {"HSE06": 0.06}, "net_spin_μB": 3, "structure": "One Ag lies 0.25 Å along the normal and 0.62 Å sideways from a site of Mo, with 5 Te at 2.70, 2.73 (×2), 2.74 and 2.88 Å and 2 Mo at 3.10 and 3.12 Å. From it, that site's other neighbours are 1 Te at 3.65 Å. Its moments are opposed (a broken-symmetry state), so this isn't a true gap between multiplets."}]}], "lowest_neutral_shapes_of_the_search": [{"method": "r²SCAN+rVV10, roughly, in the small cell", "above_the_lowest_eV": 0.0, "net_spin_μB": 1, "structure": "One Ag lies 0.61 Å sideways from a site of Mo, with 6 Te at 2.69 (×4) and 3.16 (×2) Å and 2 Mo at 3.16 Å."}, {"method": "r²SCAN+rVV10, roughly, in the small cell", "above_the_lowest_eV": 0.05, "net_spin_μB": 1, "structure": "One Ag lies 0.49 Å sideways from a site of Mo, with 6 Te at 2.76 (×4), 3.00 and 3.02 Å and 3 Mo at 3.11, 3.28 and 3.44 Å."}, {"method": "r²SCAN+rVV10, roughly, in the small cell", "above_the_lowest_eV": 0.09, "net_spin_μB": 5, "structure": "One Ag lies 0.06 Å sideways from a site of Mo, with 6 Te at 2.79 (×2) and 2.85 (×4) Å."}, {"method": "r²SCAN+rVV10, roughly, in the small cell", "above_the_lowest_eV": 1.43, "net_spin_μB": 1, "structure": "One Mo lies 0.15 Å from the sheet's middle plane, in a hollow, with 7 Te at 2.68, 2.71 (×2), 2.73, 2.83 (×2) and 3.41 Å, 1 Ag at 2.75 Å and 1 Mo at 2.76 Å. One Ag lies 1.04 Å sideways from a site of Mo, with 5 Te at 2.66, 2.71, 2.73, 3.04 and 3.37 Å and 3 Mo at 2.75, 2.87 and 2.96 Å. From it, that site's other neighbours are 1 Te at 3.56 Å. A site of Mo is empty, and around it Te–Te is 3.05, 3.27, 3.42 (×2), 3.44, 3.48, 3.82, 3.89 and 3.97 Å, against 3.54 and 3.59 Å in the perfect sheet. Those two sites are 3.54 Å apart, in one plane of atoms. Of the host's atoms, these have drawn together: Te–Te from 3.54 to 3.05 Å."}], "run_times": ["r²SCAN+rVV10 single point in our DFT code (36 atoms): 14 s on 4 vCPUs (AMD EPYC).", "r²SCAN+rVV10 rough relaxations of the search, up to eight in turn, in our DFT code, 30 runs (36 atoms): 134 to 6,360 s each on 4 vCPUs (AMD EPYC, AMD EPYC 9755, Intel Xeon).", "relaxations with a learned potential, and not DFT (36 atoms): 7 s on one shared H100.", "relaxations with the learned potential PET-MAD, and not DFT (36 atoms): 68 s on 16 vCPUs (Intel Xeon).", "r²SCAN+rVV10 single point in our DFT code, 7 runs (108 atoms): 43 to 294 s each on 16 vCPUs (AMD EPYC, AMD EPYC 9755, Intel Xeon).", "r²SCAN+rVV10 relaxation in our DFT code, 26 runs (108 atoms): 93 to 1,813 s each on 16 vCPUs (AMD EPYC, Intel Xeon).", "HSE06 single point in our DFT code (108 atoms): 14 s on one H100.", "HSE06 relaxation in our DFT code, 26 runs (108 atoms): 21 to 46 s each on one H100.", "HSE06 search for a lower electronic state in our DFT code, 8 runs (108 atoms): 54 to 87 s each on one H100.", "r²SCAN+rVV10 search for a lower electronic state in our DFT code, 10 runs (108 atoms): 304 to 4,027 s each on 16 vCPUs (AMD EPYC, AMD EPYC 9755, Intel Xeon).", "screened hybrid single point in our DFT code (108 atoms): 31 s on one H200.", "screened hybrid single point with a search for a lower electronic state in our DFT code, 5 runs (108 atoms): 152 to 186 s each on one H100.", "rev-vdW-DF2 single point in our DFT code (108 atoms): 26 s on 16 vCPUs (AMD EPYC).", "rev-vdW-DF2 relaxation with a search for a lower electronic state in our DFT code, 5 runs (108 atoms): 296 to 726 s each on 16 vCPUs (AMD EPYC, Intel Xeon).", "r²SCAN+rVV10 spin–orbit single point in our DFT code (108 atoms): 15 s on one H200.", "r²SCAN+rVV10 spin–orbit single point with a search for a lower electronic state in our DFT code, 5 runs (108 atoms): 56 to 75 s each on one H100."]}